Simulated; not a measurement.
{"formula": "AgBi2RhO6", "space_group": "R3", "property": "relaxed structure and formation energy", "method": {"name": "r²SCAN", "program": "dft", "known_error": "On oxides and halides in our tests, it missed measured formation enthalpies by 0.07 eV per atom and volumes by 1% on average. Its competing phases and elements may have used any of our builds. Put on one zero, their energies agreed within 0.13 meV per atom in nine of ten, but about one magnetic run in fifty ended in another state."}, "notes": ["The values with spin–orbit coupling rest on a further run, with no atom moved. All the others leave it out. In our tests on four compounds of Pb, formation energies lay 0.12 eV per atom below measured enthalpies on average without the coupling, and 0.03 below with it.", "The hull is built from a list of measured and predicted phases of these elements, in the same method. Most of those were relaxed by a learned potential and then loosely by DFT, which in a few left the potential's cell as it was.", "In our tests the cohesive energies of 22 transition metals missed by 0.4 eV per atom on average, and a compound carries its elements' errors in proportion.", "Without spin–orbit coupling, which lowers free atoms of Tl, Pb, Bi and Po, the cohesive energy is too high.", "A label such as Bi1 counts that element's sites, in the structure's order.", "The formation energy is relative to fcc Ag, rhombohedral Bi, fcc Rh and O₂ molecules.", "Our list of phases has no other structure of this formula, so none was compared.", "r²SCAN puts Cu's and Ag's filled d levels too high, so such a compound's gap is typically 0.8 to 1.5 eV too narrow, and can close."], "caution": "Some of these results are doubtful; see the notes after them.", "structure": {"cell": {"a": 5.596, "c": 15.588}, "sites": [["Ag", "3a", 0, 0, 0], ["Bi", "3a", 0, 0, 0.2132], ["Bi", "3a", 0, 0, 0.7342], ["Rh", "3a", 0, 0, 0.5323], ["O", "9b", 0.0389, 0.3452, 0.1304], ["O", "9b", 0.0615, 0.6874, 0.2769]], "relaxed_in": "r²SCAN", "before_relaxation": {"source": "a calculated one from the Alexandria database", "space_group": "R3", "cell": {"a": 5.726, "c": 15.421}, "sites": [["Ag", "3a", 0, 0, 0], ["Bi", "3a", 0, 0, 0.2144], ["Bi", "3a", 0, 0, 0.732], ["Rh", "3a", 0, 0, 0.5294], ["O", "9b", 0.0451, 0.3481, 0.127], ["O", "9b", 0.0643, 0.6781, 0.278]]}}, "values": {"formation_energy_eV_per_atom": -0.922, "energy_above_hull_meV_per_atom": 61, "cohesive_energy_eV_per_atom": 3.91, "band_gap_eV": 0.29, "gap_is_direct": true, "least_direct_gap_eV": 0.29, "density_g_per_cm3": 8.54, "volume_Å3_per_atom": 14.09, "magnetic_order": "none", "formation_energy_with_spin_orbit_eV_per_atom": -0.828, "band_gap_with_spin_orbit_eV": 0.24, "least_direct_gap_with_spin_orbit_eV": 0.26, "dimensions_of_bonding": 3, "is_polar": true, "nearest_neighbours_Å": {"Rh–O": 1.99, "Bi–O": 2.18, "Ag–O": 2.28}, "neighbours": {"Ag": "6 O (3 at 2.28 and 3 at 2.74 Å) [AgO₆ octahedron, uneven bonds, angles 71 to 106°]", "Bi1": "6 O (3 at 2.18 and 3 at 2.24 Å) [BiO₆ octahedron, angles 76 to 101°]", "Bi2": "6 O (3 at 2.27 and 3 at 2.50 Å) [BiO₆ octahedron, angles 67 to 103°]", "Rh": "6 O (3 at 1.99 and 3 at 2.03 Å) [RhO₆ octahedron, angles 85 to 95°]", "O1": "1 Rh at 2.03 Å, 2 Bi at 2.24 and 2.27 Å and 1 Ag at 2.74 Å", "O2": "1 Rh at 1.99 Å, 2 Bi at 2.18 and 2.50 Å and 1 Ag at 2.28 Å"}, "shortest_distances_of_other_pairs_Å": {"Bi–Rh": 3.15, "Ag–Bi": 3.32, "Ag–Rh": 3.85, "Bi–Bi": 3.95}, "lowest_mixture_of_other_formulas": [{"formula": "Bi3Rh3O11", "space_group": "Pn-3", "share_of_atoms": 0.567, "formation_energy_eV_per_atom": -1.107, "structure_is_by_analogy": true}, {"formula": "Ag2BiO3", "space_group": "Pnn2", "share_of_atoms": 0.191, "formation_energy_eV_per_atom": -0.641, "structure_is_from": "the Materials Project"}, {"formula": "Bi4O7", "space_group": "P-1", "share_of_atoms": 0.175, "formation_energy_eV_per_atom": -1.197, "structure_is_from": "the Materials Project"}, {"formula": "Ag25Bi3O18", "space_group": "P-3", "share_of_atoms": 0.067, "formation_energy_eV_per_atom": -0.352, "structure_is_from": "the Materials Project"}], "energy_above_that_mixture_meV_per_atom": 61}, "notes_on_the_results": {"notes": ["DFT reaches this structure both by itself and after a learned potential has taken the relaxation's first steps. No distortion of lower symmetry was looked for, except any that an order of spins or orbitals brings, so the crystal may be unstable against one.", "With a gap as narrow as this crystal's, r²SCAN can put the wrong valley lowest, as it does in Ge.", "Through its 6 O, Ag shares a face with 1 Bi, edges with 3 Bi, and corners with 3 Bi and 6 Rh. Through its 6 O, Bi1 shares a face with 1 Ag, edges with 3 Rh, and corners with 3 Ag and 6 Bi (Bi–O–Bi 122 to 137°). Through its 6 O, Bi2 shares a face with 1 Rh, edges with 3 Ag, and corners with 6 Bi (Bi–O–Bi 122 to 137°) and 3 Rh. Through its 6 O, Rh shares a face with 1 Bi, edges with 3 Bi, and corners with 6 Ag and 3 Bi.", "No moments survive from a start with parallel spins.", "The band gap is direct, at the zone-boundary point k = (0.5, 0, 0.5). Here k is in the reciprocal axes of the conventional cell.", "Spin–orbit coupling changes the gap by at most a third, and on average narrows the direct gaps by under a third of the least one, so the bands are taken not to be inverted by it."]}, "run_times": {"relaxation_and_ground_state": ["The learned potential PET-MAD, first guess at the structure, which DFT may not use (10 atoms): 10 s on 4 vCPUs (Intel Xeon).", "r²SCAN single point, 6 runs (10 atoms): from 11 s (4×4×4 k-mesh, spin-polarised) to 22 s (400 k-points) on 4 vCPUs (AMD EPYC), summing to 93 s.", "r²SCAN relaxation, 2 runs (10 atoms): 14 s (100 k-points, 6 steps) and 23 s (5×5×5 k-mesh, 9 steps) on 4 vCPUs (AMD EPYC).", "r²SCAN single point with band energies (10 atoms, 196 k-points, bands at 139 k-points): 12 s on 16 vCPUs (AMD EPYC).", "r²SCAN single point with band energies (10 atoms, 196 k-points, bands at 7 k-points): 16 s on 4 vCPUs (AMD EPYC).", "r²SCAN+SOC single point with band energies, 2 runs (10 atoms, 98 k-points): 11 s (with a search for the band edges over many further k-points) and 13 s (bands at 8 k-points) on 16 vCPUs (AMD EPYC).", "Together these used 20 vCPU-minutes."]}}